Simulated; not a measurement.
{"formula": "CaAg2P4O12", "space_group": "P4/nbm", "property": "lattice thermal conductivity", "of": {"temperature_K": 600}, "method": {"name": "the phonons' Boltzmann equation with three-phonon, four-phonon and isotope scattering, and wave-like tunnelling between branches, on forces from r²SCAN", "program": "The DFT code, phono3py 4.13 and FourPhonon 1.3, with our own scripts for the force constants", "known_error": "In our test of r²SCAN near 300 K on 7 crystals with such strongly damped phonons, it was typically a factor of 1.4 from the measured value, and mostly too low."}, "notes": ["The crystal is taken as perfectly ordered, and any mixing of its elements on one kind of site, as in a solid solution, would usually lower the conductivity, and greatly if their masses differ widely.", "The conductivity is a mean over directions, for the perfect lattice as it is at 0 K, whether or not that survives to this temperature.", "The force constants were fitted to the forces in 38 randomly displaced supercells, with Born charges found by perturbation theory with r²SCAN.", "The strongest bonds set the cubic forces' share, which says little of a loosely held atom.", "The carriers' medians are weighted by the heat that each mode carries, and that of the free path needn't be the product of the other two. These medians follow whichever modes still carry the heat, so more scattering can raise them.", "Branches are counted from the lowest at each wavevector.", "The phonons' mesh has 175 wavevectors, and a listed mode's share of the heat is that of all its equivalent wavevectors together. The modes nearest Γ also stand for the longer waves that the mesh misses, so their shares, and those of the lowest frequencies, depend on the mesh. The four-phonon rates are sampled at random, so the lifetime and share of a mode that is scattered mostly that way can be far off.", "Tunnelling between branches is in the conductivity, and is left out of the shares of the heat and of the medians.", "An element's sites are numbered in the order in which the structure lists them.", "Wavevectors q are in the reciprocal axes of the conventional cell.", "The remaining notes are on the crystal's structure and ground state.", "r²SCAN puts Cu's and Ag's filled d levels too high, so such a compound's gap is typically 0.8 to 1.5 eV too narrow, and can close."], "caution": "Some of these results are doubtful; see the notes after them.", "values": {"conductivity_W_per_m_K": 1.2, "conductivity_by_axis_W_per_m_K": {"a": 1.2, "b": 1.2, "c": 1.1}, "isotopically_pure_conductivity_W_per_m_K": 1.2, "conductivity_in_100_nm_grains_W_per_m_K": 1.1, "conductivity_by_axis_within_one_100_nm_grain_W_per_m_K": {"a": 1.2, "b": 1.2, "c": 1.1}, "frequency_below_which_heat_is_carried_in_100_nm_grains_cm-1": {"50%": 110, "90%": 639}, "percent_of_heat_by_the_lowest_three_branches_in_100_nm_grains": 27, "lattice_thermal_diffusivity_mm2_per_s": 0.42, "isochoric_heat_capacity_MJ_per_m3_K": 2.81, "heat_carriers": {"median_free_path_nm": 1.6, "median_speed_km_per_s": 1.9, "median_lifetime_ps": 0.87, "percent_of_heat_capacity_that_carries_half_the_heat": 3.5}, "frequency_below_which_heat_is_carried_cm-1": {"50%": 100, "90%": 581}, "percent_of_heat_by_frequency_cm-1": {"0 to 200": 66, "200 to 400": 7, "400 to 600": 17, "600 to 800": 1, "800 to 1000": 2, "1000 to 1200": 3, "over 1200": 4}, "percent_of_heat_by_branch": {"1": 10, "2": 14, "3": 6, "4": 1, "5": 1, "6": 1, "7 to 114": 67}, "modes_that_carry_the_most_heat": [{"branch": 2, "at": "q = (1/5, 0, 0)", "equivalent_wavevectors": 4, "frequency_cm-1": 24, "speed_km_per_s": 3.4, "lifetime_ps": 12, "percent_of_heat": 6.8}, {"branch": 3, "at": "q = (1/5, 0, 0)", "equivalent_wavevectors": 4, "frequency_cm-1": 36, "speed_km_per_s": 4.7, "lifetime_ps": 5.0, "percent_of_heat": 5.2}, {"branch": 1, "at": "q = (1/5, 0, 1/7)", "equivalent_wavevectors": 8, "frequency_cm-1": 31, "speed_km_per_s": 2.1, "lifetime_ps": 6.0, "percent_of_heat": 2.9}, {"branch": 2, "at": "q = (1/5, 0, 1/7)", "equivalent_wavevectors": 8, "frequency_cm-1": 34, "speed_km_per_s": 2.8, "lifetime_ps": 3.5, "percent_of_heat": 2.8}, {"branch": 1, "at": "q = (1/5, 0, 0)", "equivalent_wavevectors": 4, "frequency_cm-1": 17, "speed_km_per_s": 2.5, "lifetime_ps": 5.0, "percent_of_heat": 1.5}, {"branch": 1, "at": "q = (2/5, 1/5, 0)", "equivalent_wavevectors": 8, "frequency_cm-1": 39, "speed_km_per_s": 2.5, "lifetime_ps": 3.0, "percent_of_heat": 1.3}, {"branch": 9, "at": "q = (1/5, 1/5, 1/7)", "equivalent_wavevectors": 8, "frequency_cm-1": 74, "speed_km_per_s": 3.3, "lifetime_ps": 1.4, "percent_of_heat": 1.3}, {"branch": 2, "at": "q = (1/5, 1/5, 1/7)", "equivalent_wavevectors": 8, "frequency_cm-1": 38, "speed_km_per_s": 1.8, "lifetime_ps": 4.5, "percent_of_heat": 1.3}], "heat_capacity_weighted_anharmonic_linewidth_percent_of_frequency": 6.2, "cubic_forces_at_classical_thermal_displacements_percent_of_harmonic": 19, "four_phonon_percent_of_heat_carrying_phonons_scattering": 22, "tunnelling_percent_of_conductivity": 45}, "structure": {"origin_choice": 2, "cell": {"a": 9.749, "c": 5.082}, "sites": [["Ag", "4e", 0, 0, 0], ["Ca", "2a", 0.25, 0.25, 0], ["P", "8l", 0.532, 0.25, 0.5], ["O", "8m", 0.1362, 0.8638, 0.3855], ["O", "16n", 0.0443, 0.1956, 0.2691]], "relaxed_in": "r²SCAN", "starting_structure": "a guess, made by putting other elements into another crystal's structure, and relaxing or resizing it with learned potentials"}, "ground_state": {"method": "r²SCAN", "program": "dft", "energy_above_hull_meV_per_atom": 7, "magnetic_order": "none"}, "notes_on_the_results": {"notes": ["The conductivity would be 20% higher without four-phonon scattering, and unchanged in the relaxation-time approximation.", "Our own correction for the longest sound waves, which phono3py's mesh samples poorly, gives 5% of the conductivity.", "The grains' walls are taken to scatter every phonon. The conductivity in grains includes 0.54 W/(m K) of tunnelling, which was calculated again with the walls' scattering added to the modes' widths. The values by axis within one grain include tunnelling.", "Tunnelling isn't calculated again for the mean values without four-phonon scattering and with one isotope of each element, but is held at 0.54 W/(m K).", "By the fitted force constants, the lowest optical mode at Γ is 33 cm⁻¹, with 71% of its kinetic energy on O (62% on O2) and 24% on P; and the lowest mode of the waves that double the cell, at Z, is 38 cm⁻¹, moving the atoms mostly perpendicular to c, with 90% of its kinetic energy on Ag. Under 40 cm⁻¹ the fit can be off by tens of cm⁻¹, and can hide a weak instability. A mode can be low because its atoms are heavy, so these shares needn't show which atom is held most loosely.", "At 600 K its phonons are strongly damped. Heat then also shifts their frequencies, which is left out, and can change the value by a third or more.", "In its harmonic spectrum, by frozen waves, a mode at Γ or on the zone's boundary is too soft, beside the calculation's noise, to be sure of its frequency or that it's real."]}, "run_times": {"this_property": ["Drawing of randomly displaced supercells: 3 s on 4 vCPUs (AMD EPYC).", "r²SCAN single point, 42 runs: from 12 s (190 atoms, 1 k-point) to 45 s (190 atoms, 4 k-points) on 16 vCPUs (AMD EPYC), summing to 16 min.", "r²SCAN DFPT permittivity and Born charges with their ground state (38 atoms, 24 k-points, further k-points of its own for the field's response): 25 s on 16 vCPUs (AMD EPYC).", "phono3py and FourPhonon, phonon Boltzmann transport with three-phonon scattering and randomly sampled four-phonon processes, after a fit of force constants to given forces (38 atoms, 175 three-phonon q-points): 9.1 min on 16 vCPUs (AMD EPYC).", "Together these used 6.7 vCPU-hours."]}}